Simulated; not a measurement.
{"formula": "MgHgSe2", "space_group": "Pmn2_1", "property": "relaxed structure and formation energy", "method": {"name": "r²SCAN+rVV10", "program": "dft", "known_error": "On compounds with a large volume per atom in our tests, it missed measured formation enthalpies by 0.06 eV per atom and volumes by 1.7% on average. Its competing phases and elements may have used one too. Put on one zero, their energies agreed within 0.13 meV per atom in nine of ten, but about one magnetic run in fifty ended in another state."}, "notes": ["A learned potential took the relaxation's first steps, and DFT finished it. No distortion of lower symmetry was looked for, except any that an order of spins or orbitals brings, so the crystal may be unstable against one.", "The values with spin–orbit coupling rest on a further run, with no atom moved. All the others leave it out.", "The hull is built from a list of measured and predicted phases of these elements, in the same method. Most of those were relaxed by a learned potential and then loosely by DFT, which in a few left the potential's cell as it was.", "A label such as Se1 counts that element's sites, in the structure's order.", "The formation energy is relative to hcp Mg, solid Hg and trigonal Se.", "Without spin–orbit coupling, a narrow gap in r²SCAN+rVV10 of a compound of Sb, Te, Hg or Tl can be too wide as well as too narrow."], "values": {"formation_energy_eV_per_atom": -0.829, "energy_above_hull_meV_per_atom": 35, "cohesive_energy_eV_per_atom": 2.82, "band_gap_eV": 0.86, "gap_is_direct": false, "least_direct_gap_eV": 0.89, "density_g_per_cm3": 5.79, "volume_Å3_per_atom": 27.43, "magnetic_order": "none", "formation_energy_with_spin_orbit_eV_per_atom": -0.834, "band_gap_with_spin_orbit_eV": 0.84, "least_direct_gap_with_spin_orbit_eV": 0.84, "dimensions_of_bonding": 3, "is_polar": true, "nearest_neighbours_Å": {"Mg–Se": 2.56, "Hg–Se": 2.66}, "neighbours": {"Mg": "4 Se (1 at 2.56 and 3 at 2.57 Å) [MgSe₄ tetrahedron, angles 106 to 113°]", "Hg": "4 Se (3 at 2.66 and 1 at 2.67 Å) [HgSe₄ tetrahedron]", "Se1": "1 Mg at 2.56 Å and 3 Hg at 2.66 Å", "Se2": "3 Mg at 2.57 Å and 1 Hg at 2.67 Å"}, "lowest_mixture_of_other_formulas": [{"formula": "HgSe", "space_group": "P3_221", "share_of_atoms": 0.5, "formation_energy_eV_per_atom": -0.254, "structure_is_from": "the Materials Project"}, {"formula": "MgSe", "space_group": "Fm-3m", "share_of_atoms": 0.5, "formation_energy_eV_per_atom": -1.473, "structure_is_from": "the Materials Project"}], "energy_above_that_mixture_meV_per_atom": 35}, "structure": {"cell": {"a": 4.28, "b": 8.49, "c": 6.04}, "sites": [["Mg", "2a", 0, 0.1226, 0], ["Hg", "2a", 0, 0.6329, 0.0058], ["Se", "2a", 0, 0.3696, 0.2439], ["Se", "2a", 0, 0.8865, 0.266]], "relaxed_in": "r²SCAN+rVV10", "before_relaxation": {"source": "a calculated one from the Alexandria database", "space_group": "Pmn2_1", "cell": {"a": 4.346, "b": 8.622, "c": 6.13}, "sites": [["Mg", "2a", 0, 0.1226, 0], ["Hg", "2a", 0, 0.635, 0.0035], ["Se", "2a", 0, 0.3698, 0.2417], ["Se", "2a", 0, 0.8874, 0.2665]]}}, "notes_on_the_results": {"notes": ["Through its 4 Se, Mg shares corners with 6 Mg (Mg–Se–Mg 112 to 113°) and 6 Hg. Through its 4 Se, Hg shares corners with 6 Mg and 6 Hg (Hg–Se–Hg 107 to 109°).", "The HgSe in the mixture lies 24 meV per atom below its usual form, which is in space group F-43m (COD 9000047).", "Learned potentials relaxed some other structures of this formula and put them higher, and DFT didn't calculate them. The nearest is in space group Pmc2_1, and is estimated to lie about 90 meV per atom higher.", "The relaxed crystal is itself among the listed phases, one from Alexandria.", "No moments survive from a start with parallel spins.", "The band gap is indirect, from the zone-boundary point k = (0, 0.5, 0) to Γ. The least direct gap lies at Γ. Here k is in the reciprocal axes of the conventional cell."]}, "run_times": {"relaxation_and_ground_state": ["The learned potential PET-MAD, first guess at the structure, which DFT may not use (8 atoms): 12 s on 4 vCPUs (Intel Xeon).", "r²SCAN+rVV10 single point, 4 runs (8 atoms): from 5 s (48 k-points) to 25 s (54 k-points, spin-polarised) on 4 vCPUs, summing to 73 s.", "r²SCAN+rVV10 relaxation (8 atoms, 90 k-points, 5 steps): 11 s on 16 vCPUs (Intel Xeon 6975P-C).", "r²SCAN+rVV10 single point with band energies, 2 runs (8 atoms, 108 k-points): 23 s (bands at 130 k-points) and 33 s (bands at 15 k-points) on 4 vCPUs.", "r²SCAN+rVV10+SOC single point with band energies (8 atoms, 48 k-points, bands at 14 k-points): 39 s on 4 vCPUs (Intel Xeon 6975P-C).", "Together these used 15 vCPU-minutes."]}}